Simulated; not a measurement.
{"film": "amorphous InGaZnO₄ of low density (5.24 g/cm³)", "defect": "one H in an oxygen vacancy", "method": "Plane-wave PAW DFT in VASP 6.6.1, with the potentials In_d, Ga_d_GW, Zn, O and H, at 450 eV, in a periodic amorphous cell of about 72 metal atoms, made self-consistent at the one k-point (¼, ¼, ¼). Each run begins with a rough one in PBEsol, which in a charged cell gives a BRMIX warning, as it starts from neutral atoms. Every run is a single point at a structure that r²SCAN relaxed in our DFT code, in a cell that a learned potential had quenched. A defect's structure is a minimum from a search about one site. It needn't be the lowest there, nor its charge the stable one. The cell has one defect for about 100 O, and a uniform background cancels any charge. Its O are matched to the perfect film's by the least movement, which also names any vacant site, and a distance from the defect is from the nearest of that site and its H. r²SCAN and LAK are meta-GGAs, and HSE06 is a screened hybrid. A shift is a core electron's binding energy, as XPS sees it, less its element's mean in the perfect cell. An initial-state shift has no hole, and is that of the depth of r²SCAN's 1s level, for the metals too. A shift with the hole comes from the cost in total energy of taking an electron from one atom's O 1s, In 3d, Ga 2p or Zn 2p shell and out of the cell, while the valence electrons relax, without spin, and the atoms and the other core electrons are held. That cost less the 1s level's depth is set against its mean over eight O, or two atoms of that metal, drawn at random from the perfect cell, and the difference is added to the initial-state shift. A defect's cell is aligned with the perfect one on the levels of the half of the atoms that lie furthest from the defect. The atoms described are any hydroxyl's O, the nearest metal to any H on metal and, where electrons are trapped, the nearby metal or pair of metals whose spheres gain most s electrons in r²SCAN. Beside an H, those must also match the metals that hold the electrons in our DFT code. If that leaves no O or no metal, the most changed one is added, which is that within 4 Å whose 1s level the defect moves most, up or down. In, Ga and Zn count as bonded to O within 2.65, 2.35 and 2.5 Å, and to H within 2.45, 2.2 and 2.25, and H to O within 1.3.", "film's_making": "The film is modelled by 8 cubic, periodic and stoichiometric cells of 168 atoms, with no surface and no hydrogen of their own. A learned potential cooled each from a melt, at 10 K/ps from 1,900 to 700 K, in a swollen box that it then released, which left it less dense, with wider voids. r²SCAN relaxed the cells to zero pressure, though a cube keeps a shear stress of about 1 GPa, and aged them: it put a vacancy (neutral, and +2) or a proton at each O, or a hydride beside each metal atom, relaxed, undid that and relaxed again, and kept any form that was over 0.04 eV lower with no O–O or metal–metal bond. A wider search can still find lower ones. A sputtered or ALD film isn't made so, and its structure may differ.", "known_errors": "An initial-state shift can have the wrong sign beside a defect: in our first 450 or so defects, r²SCAN's hole added 0.4 to 1.0 eV at a hydroxyl, and took 0.3 to 1.0 eV from a metal with trapped electrons, 0.2 ± 0.1 from a hydride's metal and 0.1 ± 0.2 from an O beside a vacancy. Beside a charged defect that was alone, with no free carriers, the shifts would be roughly 0.2 eV higher for each positive charge and lower for each negative one, which can be 100% of them, and that isn't added. The few drawn atoms leave the zero of the shifts with a hole unsure by about 0.04 eV, or 8% of a shift of 0.5 eV. In five defects' cells, a cutoff of 600 eV or four k-points moved r²SCAN's shifts by at most 0.01 eV, or 2% of their mean size. Between gases, such shifts were within about 5% of those of PySCF with all electrons, though each metal had only two or three gases. No larger cell was tried, and no second code has repeated a film.", "lab_check": "Against hydroxyls' measured O 1s shifts in eight crystalline hydroxides and oxyhydroxides, r²SCAN's were 14% (0.16 eV) off on average, mostly too small, which passes our bar of 25%. LAK's and HSE06's were 12% off. In amorphous InGaZnO₄, ZnGa₂O₄ and ZnAl₂O₄, seven separations of O 1s from a metal's line, less the same in that metal's own oxide, were 92% (0.23 eV) off in r²SCAN, which misses that bar, though the sources themselves scatter by 0.1 to 0.3 eV. The shifts of metal–metal bonds in GaSe and InSe had the right sign and were 33% too small, but are too few for a test. No shift at a vacancy or a hydride was checked.", "series": "XPS shifts: single H atoms in oxygen vacancies in amorphous InGaZnO₄ of low density (5.24 g/cm³)", "cell": {"name": "cell 5, site 98, from a later search", "atoms_with_no_defect": "In24 Ga24 Zn24 O96", "side_Å": 13.19, "film's_density_g/cm³": 5.24}, "charge": "−1", "hydrogen_is": "H on metal", "metals_about_the_vacant_site_in_the_perfect_film": "InGaZn", "atoms_within_4_Å_of_the_defect_or_described_below,_by_their_numbers_in_this_cell,_xyz_in_Å": "the vacant site: -1.60 0.40 0.42; H 167: 0.00 0.00 0.00; Ga 32: -2.94 0.29 -0.17; Zn 48: -2.02 0.75 2.07; In 0: -0.29 1.15 -1.29; Ga 24: 0.81 -2.07 -0.26; O 145: -2.27 0.14 -1.96; O 166: 2.25 -1.05 0.34; O 141: -0.53 -2.40 0.87; O 154: 0.06 -1.84 -1.91; O 88: -1.10 2.94 -0.45; O 121: -3.42 -1.61 -0.20; O 158: 1.77 1.78 -1.24; Ga 46: 2.71 0.29 -0.81; Zn 57: -3.39 -1.53 1.77; O 134: -0.64 1.91 2.81; O 128: -4.14 1.73 -0.49; O 98: -1.96 -1.13 3.03; Zn 71: -0.56 3.31 1.49; In 20: -1.97 -2.10 -1.66; Ga 30: -0.32 -1.97 2.61; O 97: -3.56 1.72 2.83; O 104: 0.27 0.84 -3.35; O 126: 1.15 -0.93 3.15; In 21: -3.29 3.54 -0.01; O 160: 2.70 -0.51 -2.56", "about_this_form": ["In r²SCAN this form's highest filled level lies over the conduction edge or within 0.3 eV of it, so in a larger cell the band may take its electrons.", "Its H is bonded as at charge +1, and metals nearby trap the two further electrons. Except in Ga-rich films with no In, such forms nearly always lie over their site's form at +1 in HSE06, even with the Fermi level at the conduction edge."], "atoms": [{"line": "O 1s of atom 154", "is": "the most changed O within 4 Å", "neighbours_(and_how_many_O_each_metal_has)": "Ga at 1.83 Å (4 O), In at 2.06 Å (5 O), In at 2.08 Å (6 O)", "from_the_defect_Å": 2.65, "in_the_perfect_film": "Ga at 1.85 Å (4 O), In at 2.09 Å (5 O), In at 2.15 Å (6 O)", "moved_from_there_Å": 0.39, "initial-state_shift_in_r²SCAN_eV": -0.04, "of_which_the_change_from_the_perfect_film_eV": -0.71, "shift_with_the_hole_eV": {"r²SCAN": 0.09, "LAK": 0.11, "HSE06": 0.13}}, {"line": "In 3d of atom 0", "is": "the nearest metal to an H on metal", "neighbours": "O at 2.13, 2.15, 2.16 and 2.32 Å; H at 1.75 Å; nearest metal Ga at 3.00 Å", "from_the_defect_Å": 1.75, "in_the_perfect_film": "O at 2.06, 2.12, 2.15, 2.18 and 2.33 Å; nearest metal Ga at 2.93 Å", "moved_from_there_Å": 0.21, "initial-state_shift_in_r²SCAN_eV": -0.27, "of_which_the_change_from_the_perfect_film_eV": -0.13, "shift_with_the_hole_eV": {"r²SCAN": -0.48, "LAK": -0.49, "HSE06": -0.52}}, {"line": "Ga 2p of atom 32", "is": "a metal with a share of the trapped electrons", "neighbours": "O at 1.90, 1.91 and 1.96 Å; nearest metal Zn at 2.47 Å", "from_the_defect_Å": 1.47, "in_the_perfect_film": "O at 1.81, 1.85, 1.85 and 1.86 Å; nearest metal Zn at 2.89 Å", "moved_from_there_Å": 0.42, "s_electrons_gained_in_r²SCAN": 0.13, "initial-state_shift_in_r²SCAN_eV": -0.08, "of_which_the_change_from_the_perfect_film_eV": -0.17, "shift_with_the_hole_eV": {"r²SCAN": -0.66, "LAK": -0.67, "HSE06": -0.76}}, {"line": "Zn 2p of atom 48", "is": "a metal with a share of the trapped electrons", "neighbours": "O at 1.94, 1.97 and 2.12 Å; nearest metal Ga at 2.47 Å", "from_the_defect_Å": 1.73, "in_the_perfect_film": "O at 1.93, 1.95, 1.95 and 2.01 Å; nearest metal Zn at 2.85 Å", "moved_from_there_Å": 0.34, "s_electrons_gained_in_r²SCAN": 0.07, "initial-state_shift_in_r²SCAN_eV": 0.24, "of_which_the_change_from_the_perfect_film_eV": 0.55, "shift_with_the_hole_eV": {"r²SCAN": -0.54, "LAK": -0.6, "HSE06": -0.63}}], "other_atoms_within_4_Å": {"columns": "the atom (and its neighbours), its distance from the defect in Å, its initial-state shift in r²SCAN, and the change in that from the perfect film, in eV", "rows": ["Ga 24 (4 O) 2.24 -0.32 -0.16", "O 145 (In3Ga) 2.48 -0.22 -0.23", "O 166 (InGa2) 2.51 0.37 -0.06", "O 141 (Ga2) 2.61 -0.77 -0.04", "O 88 (In2Zn2) 2.73 -0.12 0.09", "O 121 (In2GaZn) 2.78 -0.32 -0.42", "O 158 (InGaZn) 2.80 -0.73 -0.03", "Ga 46 (4 O) 2.84 -0.17 0.08", "Zn 57 (4 O) 2.96 0.12 -0.14", "O 134 (Zn3) 2.98 -0.46 -0.04", "O 128 (InGa2) 3.00 0.20 -0.47", "O 98 (GaZn3) 3.05 0.15 -0.25", "Zn 71 (4 O) 3.27 -0.18 -0.03", "In 20 (5 O) 3.28 -0.21 -0.41", "Ga 30 (4 O) 3.28 -0.37 -0.08", "O 97 (InGaZn) 3.37 -0.64 -0.23", "O 104 (In2GaZn) 3.46 -0.02 -0.07", "O 126 (InGaZn) 3.48 -0.19 -0.05", "In 21 (5 O) 3.59 -0.07 -0.04", "O 160 (InGaZn2) 3.76 -0.06 -0.11"]}, "initial-state_shifts_in_r²SCAN_of_the_cell's_95_O": {"mean_change_from_the_perfect_film_of_the_14_within_4_Å_eV": -0.19, "greatest_eV": {"here": 0.94, "at_the_same_sites_in_the_perfect_film": 1.01}, "number_over_+0.8_eV": {"here": 1, "at_the_same_sites_in_the_perfect_film": 1}}, "rough_addition_to_the_shifts_beside_the_defect_if_it_were_alone,_with_no_background_or_free_carriers,_as_a_point_charge_in_the_film's_calculated_static_permittivity_eV": -0.26, "mean_seconds_for_one_hole_on_16_vCPUs,_with_the_last_two_starting_from_r²SCAN's_orbitals": {"the start in PBEsol": 309, "r²SCAN": 527, "LAK": 677, "HSE06": 3338}, "run_times": ["r²SCAN ground state, with core levels and field gradients, in VASP, 2 runs (168 atoms): 439 to 764 s each on 16 vCPUs (AMD EPYC, Intel Xeon).", "single points with a core hole in r²SCAN, then LAK, then HSE06, in VASP, 4 runs (168 atoms): 3,911 to 5,967 s each on 16 vCPUs (AMD EPYC).", "LAK ground state, with core levels and field gradients, in VASP (168 atoms): 811 s on 16 vCPUs (AMD EPYC).", "HSE06 ground state, with core levels and field gradients, in VASP (168 atoms): 2,946 s on 16 vCPUs (AMD EPYC)."]}